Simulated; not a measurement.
{"formula": "Rb3Pu(PO4)2", "space_group": "C2/m", "property": "Bader charges", "method": {"name": "r²SCAN+U (U = 1 eV on Pu), with Bader's analysis of the density", "program": "our DFT code", "known_error": "In our tests on over 100 crystals, our DFT code's and VASP's mean charges of an element differed by 0.01 e in the median, and by about 0.3 e at most, in perchlorates, where our DFT code's match a calculation with all the electrons."}, "notes": ["A Bader charge is not an oxidation state: in a salt it's usually smaller, and in an alloy it also counts how the atoms share the space.", "Our own script averages the atoms' charges, and gives any maximum of the density on a bond between two like atoms of a non-metal or metalloid to those atoms.", "The values leave out spin–orbit coupling.", "The remaining notes are on the crystal's structure and ground state.", "An order of f orbitals can distort a crystal far more here than it really does.", "With spin–orbit coupling a gap in r²SCAN+U is usually too narrow, so it needn't be nearer the real one than the gap without.", "r²SCAN+U can choose the wrong magnetic order, or give one to a crystal that really has none."], "caution": "The crystal's structure or ground state is in some doubt; see the notes after the results.", "values": {"mean_charges_e": {"Rb": 0.88, "Pu": 2.25, "P": 3.85, "O": -1.57}, "mean_basin_volumes_Å3": {"Rb": 25.3, "Pu": 18.9, "P": 2.8, "O": 17.0}}, "structure": {"cell": {"a": 9.98, "b": 5.747, "c": 8.241, "beta": 91.15}, "sites": [["Rb", "2a", 0, 0, 0], ["Rb", "4i", 0.3136, 0, 0.2365], ["Pu", "2c", 0, 0, 0.5], ["P", "4i", 0.3454, 0, 0.7258], ["O", "4i", 0.22, 0, 0.6117], ["O", "4i", 0.3035, 0, 0.9018], ["O", "8j", 0.0683, 0.2806, 0.3101]], "relaxed_in": "r²SCAN+U (U = 1 eV on Pu)", "starting_structure": "a calculated one from the Alexandria database"}, "ground_state": {"method": "r²SCAN+U", "program": "our DFT code", "energy_above_hull_meV_per_atom": 0, "magnetic_order": "ferromagnetic", "kind_of_order_is_decided_in_this_method": false}, "notes_on_the_results": {"notes": ["The remaining notes are on the crystal's structure and ground state.", "The crystal's relaxation moved far from the starting structure.", "The crystal's relaxation began in space group P-3m1 with 14 atoms in the primitive cell, and didn't keep that symmetry.", "The ground state's moments on plutonium are the spins alone, without the orbital moments that spin–orbit coupling brings. The real moments on plutonium, and their order, may be quite different, or they may vanish.", "The magnetic order is undecided, since the lowest states are too close to rank with confidence."]}, "run_times": {"this_property": ["Our DFT code, r²SCAN+U single point with Bader charges (14 atoms, 196 k-points, spin-polarised): 66 s on 16 vCPUs (Intel Xeon)."]}}